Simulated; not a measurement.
{"formula": "Nb5Te", "space_group": "Cmmm", "property": "relaxed structure and formation energy", "method": {"name": "r²SCAN", "program": "dft", "known_error": "On alloys and other crystals with few anions or none in our tests, it missed measured formation enthalpies by 0.05 eV per atom and volumes by 1.5% on average. Its competing phases and elements may have used any of our builds. Put on one zero, their energies agreed within 0.13 meV per atom in nine of ten, but about one magnetic run in fifty ended in another state."}, "notes": ["A learned potential took the relaxation's first steps, and DFT finished it. No distortion of lower symmetry was looked for, except any that an order of spins or orbitals brings, so the crystal may be unstable against one.", "The values with spin–orbit coupling rest on a further run, with no atom moved. All the others leave it out.", "The hull is built from a list of measured and predicted phases of these elements, in the same method. Most of those were relaxed by a learned potential and then loosely by DFT, which in a few left the potential's cell as it was.", "In our tests the cohesive energies of 22 transition metals missed by 0.4 eV per atom on average, and a compound carries its elements' errors in proportion.", "The states at the Fermi level are averaged over about 0.1 eV.", "A label such as Nb1 counts that element's sites, in the structure's order.", "The formation energy is relative to bcc Nb and trigonal Te.", "Our list of phases has no other structure of this formula, so none was compared."], "caution": "Some of these results are doubtful; see the notes after them.", "values": {"formation_energy_eV_per_atom": -0.098, "energy_above_hull_meV_per_atom": 75, "cohesive_energy_eV_per_atom": 5.84, "band_gap_eV": 0.0, "states_at_fermi_level_per_eV_per_atom": 0.62, "unenhanced_sommerfeld_coefficient_mJ_per_K2_per_mol_of_atoms": 1.47, "density_g_per_cm3": 8.86, "volume_Å3_per_atom": 18.5, "magnetic_order": "none", "formation_energy_with_spin_orbit_eV_per_atom": -0.095, "band_gap_with_spin_orbit_eV": 0.0, "states_at_fermi_level_with_spin_orbit_per_eV_per_atom": 0.62, "dimensions_of_bonding": 3, "is_polar": false, "nearest_neighbours_Å": {"Nb–Nb": 2.86, "Nb–Te": 2.89}, "neighbours": {"Nb1": "10 Nb (4 at 2.86, 4 at 3.30 and 2 at 3.51 Å) and 4 Te at 2.89 Å", "Nb2": "12 Nb at 2.86 to 3.51 Å and 2 Te at 2.95 Å", "Nb3": "12 Nb (8 at 2.86 to 2.89 and 4 at 3.30 to 3.51 Å) and 2 Te at 3.22 Å", "Te": "12 Nb (4 at 2.89, 4 at 2.95 and 4 at 3.22 Å) [distorted TeNb₁₂ cuboctahedron]"}, "lowest_mixture_of_other_formulas": [{"formula": "Nb", "share_of_atoms": 0.625}, {"formula": "Nb5Te4", "space_group": "I4/m", "share_of_atoms": 0.375, "formation_energy_eV_per_atom": -0.461, "structure_is_from": "the Materials Project"}], "energy_above_that_mixture_meV_per_atom": 75}, "structure": {"cell": {"a": 4.589, "b": 13.768, "c": 3.513}, "sites": [["Nb", "2a", 0, 0, 0], ["Nb", "4i", 0, 0.3278, 0], ["Nb", "4j", 0, 0.1638, 0.5], ["Te", "2c", 0.5, 0, 0.5]], "relaxed_in": "r²SCAN", "before_relaxation": {"source": "a calculated one from the Alexandria database", "space_group": "Cmmm", "cell": {"a": 4.6, "b": 13.93, "c": 3.495}, "sites": [["Nb", "2a", 0, 0, 0], ["Nb", "4i", 0, 0.3274, 0], ["Nb", "4j", 0, 0.1645, 0.5], ["Te", "2c", 0.5, 0, 0.5]]}}, "notes_on_the_results": {"notes": ["In a separate calculation of its elastic constants at 0 K, a strain lowered the structure's energy, so it came out mechanically unstable. These values are for it undistorted.", "Through its 4 Te, Nb1 shares edges with 12 Nb, and corners with 20 Nb (Nb–Te–Nb 111 to 180°). Through their 2 Te, Nb2 and Nb3 each share edges with 3 Nb, and corners with 16 Nb (Nb–Te–Nb 56 to 180°).", "No lower state came from starting with parallel or opposed spins. The first, coarse run had moments, which died in the relaxation."]}, "run_times": {"relaxation_and_ground_state": ["The learned potential PET-MAD, first guess at the structure, which DFT may not use (6 atoms): 11 s on 4 vCPUs (AMD EPYC).", "r²SCAN single point, 9 runs: from 7 s (6 atoms, 288 k-points, light settings) to 21 s (12 atoms, 144 k-points, spin-polarised, light settings) on 4 vCPUs (AMD EPYC), summing to 2.0 min.", "r²SCAN single point, 2 runs (12 atoms, 144 k-points, spin-polarised, light settings): 11 to 13 s each on 16 vCPUs (AMD EPYC).", "r²SCAN relaxation, 3 runs (6 atoms): from 11 s (756 k-points, 5 steps) to 13 s (336 k-points, spin-polarised, 6 steps) on 16 vCPUs (AMD EPYC), summing to 36 s.", "r²SCAN single point with band energies (6 atoms, 384 k-points, bands at 334 k-points): 6 s on 16 vCPUs (AMD EPYC).", "r²SCAN single point with density of states (6 atoms, 192 k-points, 1,536-point k-mesh for the density of states): 17 s on 4 vCPUs (AMD EPYC).", "r²SCAN+SOC single point with density of states (6 atoms, 192 k-points, 1,536-point k-mesh for the density of states): 22 s on 16 vCPUs (AMD EPYC).", "Together these used 33 vCPU-minutes."]}}